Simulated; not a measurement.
{"material": "amorphous Ti₁O₁.₄₅N₀.₃₆ on monolayer MoSe₂", "family": "amorphous insulators on monolayer channels", "design": {"channel": "MoSe2", "host": "Ti", "guest": null, "share": 0.3, "nitrogen": 0.2}, "what": "one periodic stack of amorphous Ti₁O₁.₄₅N₀.₃₆ and monolayer MoSe₂, with two interfaces", "formula": "Mo12Ti45H8N18O67Se24", "method": "A stack is periodic, with one perfect trigonal prismatic sheet of 12 formula units between the two faces of a film of the insulator. The film was melted and quenched alone by the learned potential PET-MAD, with every mass set to 25 u, and four hydrogens on each face, which extra anions balance (two H₂O in an oxide). Restraints kept it within 21 Å, the anions apart, and each hydrogen on an anion near its face. That potential, with D3's dispersion, laid the sheet on the film and set the stack's height. Then r²SCAN+rVV10 relaxed its atoms for up to about eight steps at Γ, and r²SCAN at one other k-point lined up the sheet and the film's middle by the potentials at their atoms. The insulator's edges are medians over 6 cells of the glass alone, which PET-MAD quenched and r²SCAN relaxed. They are from PBE0 with 1/ε∞ of exact exchange, in one snapshot of PET-MAD's zero-point and 300 K vibrations. The sheet is cut from the 2H crystal, as r²SCAN+rVV10 relaxes that. Its edges are the free sheet's in HSE06, each moved as spin–orbit coupling moves r²SCAN's. The code is our DFT code, but for the crystal, the spin–orbit shifts and the glass's ε∞, which are VASP's.", "check_against_measurements": {"summary": "This method failed its check, against 20 barriers for holes by photoemission on MoS₂ and WS₂ of one or more layers. A change of insulator was 1.31 eV off (root mean square), where 0.5 was allowed and predicting no change gives 1.28. The values were 1.0 eV off, and the worst, one each of TiO₂ and ZnO, 2.5 eV. Three changes of channel on silica were 0.95 eV off, against 0.57. Six conduction edges by internal photoemission were from 0.4 eV too low to 1.4 eV too high. These figures are from before hydrogen was tethered to the anions in the melt. The channel's gap, which the barrier for electrons subtracts, is unchecked, as are the density, the permittivity and the bonds.", "properties": {}}, "caveats": ["The barriers rest on the dipoles of the film's faces, which the potential and the assumed amount of hydrogen set, and the standard errors leave that out. The potential feels no long-range field, and nothing keeps a film unpolarised. So a stack's barriers are for the film's middle, between faces whose own can differ by 2 eV. An insulator that is grown on a sheet may meet it quite differently, and its screening of the sheet's gap isn't included.", "A stack has a gap if r²SCAN gives it over 0.3 eV at its one k-point. The others are averaged in, and the mean is unsound if they are the majority.", "By our own rule, a cell is partly crystallised if its cations' strongest Bragg peak is over half a perfect crystal's. Glassy ones have 0.15 to 0.4 of it, and some lie between.", "The hybrid's gaps of these glasses can miss those of real films by about 2 eV either way. Silica's is 9.9 eV against a measured 8.9 (Afanas'ev and Stesmans, 2000).", "The quick quench leaves defects in some films, such as molecules of water, or silicon with under four anions."], "this_stack": {"electron_barrier_ev": 0.035, "hole_barrier_ev": 1.603, "r2scan_gap_at_one_k_point_ev": 1.439}, "mean_of_all_stacks": {"electron_barrier_ev": -0.059, "hole_barrier_ev": 1.697, "percent_with_a_gap": 100.0}, "partly_crystallised": false, "strongest_bragg_peak_of_the_cations": 0.186, "closest_pair_across_without_hydrogen": {"atoms": "Se–O", "angstrom": 3.02}, "hydrogens_on_no_anion": 0, "oxygens_with_two_or_more_hydrogens": 0, "quench_ps": 15.3, "structure_from_learned_potential": {"lattice_angstrom": [[11.46, 0.0, 0.0], [-5.73, 9.924, 0.0], [0.0, 0.0, 25.039]], "sites_fractional": [["Mo", 0.1485, 0.6564, 0.0738], ["Se", 0.8155, 0.3242, 0.0073], ["Se", 0.8157, 0.3227, 0.1394], ["Mo", 0.3152, 0.9896, 0.0736], ["Se", 0.9824, 0.6577, 0.0081], ["Se", 0.982, 0.6562, 0.1405], ["Mo", 0.1479, 0.1564, 0.0728], ["Se", 0.8166, 0.8227, 0.0094], ["Se", 0.815, 0.8241, 0.1402], ["Mo", 0.3158, 0.4922, 0.0726], ["Se", 0.9814, 0.1562, 0.0068], ["Se", 0.9806, 0.1568, 0.1382], ["Mo", 0.4827, 0.8237, 0.0735], ["Se", 0.1487, 0.4913, 0.0069], ["Se", 0.1488, 0.4893, 0.1393], ["Mo", 0.4828, 0.3233, 0.0726], ["Se", 0.1482, 0.9889, 0.0076], ["Se", 0.1499, 0.9924, 0.1401], ["Mo", 0.648, 0.657, 0.074], ["Se", 0.3156, 0.3237, 0.0067], ["Se", 0.3163, 0.3255, 0.1371], ["Mo", 0.8143, 0.99, 0.0734], ["Se", 0.4839, 0.6585, 0.007], ["Se", 0.4813, 0.6571, 0.1398], ["Mo", 0.6493, 0.1559, 0.0732], ["Se", 0.3152, 0.823, 0.0077], ["Se", 0.3152, 0.8227, 0.1392], ["Mo", 0.8158, 0.4904, 0.0739], ["Se", 0.4822, 0.1557, 0.0071], ["Se", 0.4832, 0.1571, 0.1387], ["Mo", 0.9832, 0.8238, 0.0748], ["Se", 0.65, 0.4914, 0.0073], ["Se", 0.6472, 0.4891, 0.1391], ["Mo", 0.9824, 0.3237, 0.0729], ["Se", 0.6486, 0.9895, 0.0069], ["Se", 0.6484, 0.9902, 0.1398], ["O", 0.6475, 0.571, 0.4422], ["Ti", 0.216, 0.3848, 0.3933], ["Ti", 0.5776, 0.6939, 0.4267], ["Ti", 0.4894, 0.3975, 0.418], ["O", 0.8547, 0.6033, 0.3732], ["Ti", 0.6279, 0.2628, 0.3778], ["N", 0.3226, 0.7773, 0.7525], ["N", 0.4691, 0.1468, 0.538], ["O", 0.7921, 0.8766, 0.4706], ["O", 0.2178, 0.6105, 0.6548], ["Ti", 0.6971, 0.7954, 0.5405], ["O", 0.121, 0.0938, 0.6574], ["O", 0.1714, 0.0845, 0.3296], ["O", 0.2876, 0.4894, 0.5763], ["N", 0.9648, 0.8075, 0.6743], ["O", 0.2401, 0.6116, 0.2778], ["O", 0.7493, 0.082, 0.6261], ["O", 0.0692, 0.9111, 0.5655], ["Ti", 0.3276, 0.948, 0.7287], ["N", 0.0118, 0.5651, 0.3147], ["O", 0.278, 0.6407, 0.4971], ["O", 0.6372, 0.8652, 0.7929], ["Ti", 0.3482, 0.5144, 0.5094], ["O", 0.607, 0.2035, 0.3], ["Ti", 0.0896, 0.6238, 0.5017], ["O", 0.9575, 0.7839, 0.2824], ["Ti", 0.4505, 0.2973, 0.5504], ["N", 0.5592, 0.3761, 0.3517], ["O", 0.7328, 0.4905, 0.2597], ["Ti", 0.4576, 0.09, 0.4694], ["O", 0.7189, 0.3101, 0.6734], ["Ti", 0.8963, 0.3538, 0.7243], ["Ti", 0.6445, 0.5389, 0.6222], ["O", 0.5617, 0.2928, 0.4456], ["O", 0.122, 0.7029, 0.5683], ["O", 0.8127, 0.3371, 0.39], ["Ti", 0.9061, 0.7798, 0.6004], ["O", 0.514, 0.0822, 0.386], ["N", 0.3567, 0.9287, 0.2679], ["N", 0.8273, 0.869, 0.8808], ["O", 0.7746, 0.3975, 0.7644], ["Ti", 0.2645, 0.7693, 0.6121], ["N", 0.6892, 0.7194, 0.6153], ["O", 0.6296, 0.6411, 0.8309], ["O", 0.3097, 0.2814, 0.4052], ["O", 0.0083, 0.6199, 0.7236], ["Ti", 0.1444, 0.42, 0.6228], ["O", 0.5851, 0.8953, 0.688], ["O", 0.5592, 0.8496, 0.4373], ["Ti", 0.0257, 0.3007, 0.515], ["O", 0.7548, 0.2725, 0.5635], ["N", 0.8304, 0.7121, 0.525], ["Ti", 0.0966, 0.4585, 0.3075], ["O", 0.4185, 0.2842, 0.2445], ["Ti", 0.8253, 0.3981, 0.6148], ["O", 0.216, 0.3746, 0.3189], ["O", 0.273, 0.888, 0.6601], ["Ti", 0.1902, 0.8643, 0.4278], ["N", 0.9471, 0.2559, 0.3059], ["O", 0.6359, 0.9615, 0.2931], ["N", 0.5123, 0.101, 0.7367], ["O", 0.7716, 0.0537, 0.3879], ["O", 0.2848, 0.0583, 0.4399], ["Ti", 0.1648, 0.6171, 0.7265], ["N", 0.8329, 0.5728, 0.6253], ["Ti", 0.7542, 0.5467, 0.4934], ["O", 0.9031, 0.5284, 0.474], ["O", 0.4139, 0.538, 0.4128], ["Ti", 0.0786, 0.1783, 0.308], ["Ti", 0.6208, 0.092, 0.567], ["Ti", 0.9675, 0.88, 0.4894], ["O", 0.0714, 0.0808, 0.497], ["O", 0.6447, 0.4989, 0.6963], ["O", 0.3984, 0.2379, 0.6975], ["Ti", 0.5913, 0.5535, 0.7674], ["Ti", 0.8767, 0.6098, 0.3014], ["Ti", 0.7467, 0.9331, 0.3352], ["O", 0.2145, 0.3612, 0.6703], ["N", 0.6541, 0.9359, 0.539], ["O", 0.4126, 0.8461, 0.571], ["Ti", 0.4441, 0.8055, 0.5015], ["O", 0.4145, 0.3866, 0.4976], ["Ti", 0.2971, 0.262, 0.6504], ["Ti", 0.5642, 0.29, 0.7294], ["O", 0.7818, 0.6907, 0.757], ["Ti", 0.2463, 0.7647, 0.306], ["O", 0.0524, 0.2452, 0.5801], ["O", 0.3507, 0.8907, 0.4664], ["Ti", 0.5759, 0.3422, 0.2805], ["O", 0.8657, 0.9677, 0.6983], ["O", 0.6184, 0.0874, 0.4823], ["N", 0.062, 0.199, 0.3915], ["O", 0.9593, 0.9476, 0.787], ["O", 0.9211, 0.9902, 0.3123], ["O", 0.4826, 0.6192, 0.7395], ["Ti", 0.9652, 0.5317, 0.3923], ["Ti", 0.7619, 0.8138, 0.8109], ["Ti", 0.7565, 0.9279, 0.6442], ["O", 0.1299, 0.1959, 0.2384], ["O", 0.0326, 0.4532, 0.539], ["Ti", 0.0406, 0.9116, 0.3374], ["Ti", 0.4988, 0.7851, 0.7462], ["Ti", 0.1507, 0.1113, 0.4279], ["O", 0.2708, 0.196, 0.5792], ["O", 0.4632, 0.3961, 0.6158], ["O", 0.5339, 0.3755, 0.7845], ["Ti", 0.0314, 0.9649, 0.7128], ["O", 0.9682, 0.3954, 0.6496], ["O", 0.6706, 0.7658, 0.3628], ["Ti", 0.6376, 0.0895, 0.6858], ["Ti", 0.5021, 0.9941, 0.3174], ["O", 0.1876, 0.9703, 0.7466], ["Ti", 0.7234, 0.007, 0.4679], ["O", 0.0734, 0.4443, 0.7523], ["N", 0.0289, 0.9223, 0.414], ["O", 0.3878, 0.8256, 0.3488], ["O", 0.0737, 0.7923, 0.4843], ["N", 0.8798, 0.9441, 0.5861], ["O", 0.5347, 0.0826, 0.6293], ["O", 0.8109, 0.1825, 0.7302], ["N", 0.5222, 0.6736, 0.5079], ["O", 0.1597, 0.8415, 0.3523], ["Ti", 0.8624, 0.6362, 0.7027], ["N", 0.0762, 0.4342, 0.3844], ["Ti", 0.0692, 0.0694, 0.5807], ["O", 0.1271, 0.6638, 0.4252], ["O", 0.8864, 0.1911, 0.4706], ["Ti", 0.9217, 0.2421, 0.3869], ["O", 0.6473, 0.4473, 0.5509], ["O", 0.1802, 0.3759, 0.4747], ["H", 0.1966, 0.2733, 0.219], ["H", 0.3309, 0.2251, 0.2598], ["H", 0.3405, 0.9785, 0.238], ["H", 0.8656, 0.2167, 0.2811], ["H", 0.7825, 0.4155, 0.8021], ["H", 0.7709, 0.8147, 0.9121], ["H", 0.8934, 0.9644, 0.8922], ["H", 0.0221, 0.9483, 0.8127]]}, "structure_after_r2scan": {"lattice_angstrom": [[11.46, 0.0, 0.0], [-5.73, 9.924, 0.0], [0.0, 0.0, 25.039]], "sites_fractional": [["Mo", 0.1125, 0.6324, 0.0733], ["Se", 0.7801, 0.3, 0.0068], ["Se", 0.7797, 0.2992, 0.1395], ["Mo", 0.2794, 0.9661, 0.0726], ["Se", 0.9466, 0.6337, 0.0071], ["Se", 0.9463, 0.6323, 0.1403], ["Mo", 0.1125, 0.1325, 0.0724], ["Se", 0.7792, 0.7982, 0.0089], ["Se", 0.779, 0.7988, 0.1403], ["Mo", 0.2801, 0.4682, 0.0719], ["Se", 0.945, 0.1319, 0.0065], ["Se", 0.9466, 0.133, 0.1393], ["Mo", 0.4469, 0.7999, 0.0732], ["Se", 0.112, 0.4667, 0.0063], ["Se", 0.1135, 0.4657, 0.1395], ["Mo", 0.4481, 0.2995, 0.0714], ["Se", 0.1119, 0.965, 0.0065], ["Se", 0.1143, 0.9681, 0.1397], ["Mo", 0.6117, 0.6314, 0.0736], ["Se", 0.2797, 0.2999, 0.0056], ["Se", 0.2827, 0.3022, 0.136], ["Mo", 0.7792, 0.9663, 0.0736], ["Se", 0.4478, 0.6345, 0.0063], ["Se", 0.4453, 0.6325, 0.1396], ["Mo", 0.6135, 0.132, 0.0727], ["Se", 0.2795, 0.7988, 0.0068], ["Se", 0.2794, 0.7997, 0.1393], ["Mo", 0.78, 0.4668, 0.0732], ["Se", 0.4469, 0.1313, 0.0058], ["Se", 0.4472, 0.1331, 0.1382], ["Mo", 0.9473, 0.7996, 0.0741], ["Se", 0.6147, 0.4676, 0.006], ["Se", 0.6116, 0.464, 0.1389], ["Mo", 0.9466, 0.2994, 0.0729], ["Se", 0.6136, 0.9655, 0.0065], ["Se", 0.6128, 0.9663, 0.14], ["O", 0.656, 0.5757, 0.4437], ["Ti", 0.2234, 0.3929, 0.3949], ["Ti", 0.5908, 0.7023, 0.427], ["Ti", 0.4974, 0.4054, 0.4186], ["O", 0.8569, 0.6099, 0.3751], ["Ti", 0.635, 0.2704, 0.3787], ["N", 0.3376, 0.7885, 0.7539], ["N", 0.4657, 0.1533, 0.5357], ["O", 0.7877, 0.8665, 0.4674], ["O", 0.2311, 0.6207, 0.6543], ["Ti", 0.7021, 0.7915, 0.542], ["O", 0.1325, 0.1021, 0.6583], ["O", 0.1787, 0.0915, 0.3376], ["O", 0.2972, 0.5, 0.5765], ["N", 0.9687, 0.8114, 0.6772], ["O", 0.2322, 0.6208, 0.2811], ["O", 0.761, 0.0893, 0.6265], ["O", 0.0949, 0.9166, 0.5766], ["Ti", 0.3392, 0.9557, 0.7293], ["N", 0.9777, 0.5328, 0.3136], ["O", 0.2863, 0.6488, 0.4956], ["O", 0.6543, 0.8789, 0.7938], ["Ti", 0.3559, 0.5218, 0.5093], ["O", 0.621, 0.2179, 0.3008], ["Ti", 0.0991, 0.6326, 0.5022], ["O", 0.9618, 0.7786, 0.2823], ["Ti", 0.4581, 0.307, 0.5515], ["N", 0.5599, 0.3825, 0.352], ["O", 0.719, 0.4969, 0.2587], ["Ti", 0.461, 0.0944, 0.4695], ["O", 0.7232, 0.3143, 0.6721], ["Ti", 0.9098, 0.3635, 0.7227], ["Ti", 0.652, 0.5467, 0.6245], ["O", 0.5674, 0.2979, 0.4454], ["O", 0.1421, 0.7142, 0.5681], ["O", 0.8153, 0.337, 0.3951], ["Ti", 0.925, 0.7891, 0.6015], ["O", 0.5331, 0.0908, 0.3866], ["N", 0.3848, 0.952, 0.2665], ["N", 0.85, 0.8795, 0.8804], ["O", 0.7992, 0.4274, 0.7589], ["Ti", 0.2844, 0.7809, 0.6121], ["N", 0.6913, 0.7251, 0.6165], ["O", 0.6417, 0.6532, 0.8329], ["O", 0.3142, 0.2883, 0.409], ["O", 0.0339, 0.6437, 0.7232], ["Ti", 0.1527, 0.429, 0.6217], ["O", 0.5959, 0.9043, 0.6886], ["O", 0.5658, 0.8541, 0.4376], ["Ti", 0.0284, 0.3092, 0.5159], ["O", 0.7635, 0.2734, 0.5623], ["N", 0.8398, 0.7173, 0.5269], ["Ti", 0.0938, 0.4614, 0.3093], ["O", 0.4162, 0.2729, 0.2428], ["Ti", 0.8283, 0.4023, 0.6138], ["O", 0.2203, 0.3781, 0.3208], ["O", 0.2903, 0.898, 0.6595], ["Ti", 0.1956, 0.862, 0.4263], ["N", 0.9519, 0.2546, 0.308], ["O", 0.6609, 0.9804, 0.29], ["N", 0.522, 0.1101, 0.7362], ["O", 0.7818, 0.0536, 0.3882], ["O", 0.2915, 0.0575, 0.4354], ["Ti", 0.181, 0.6284, 0.7263], ["N", 0.843, 0.5788, 0.6278], ["Ti", 0.7607, 0.5505, 0.4961], ["O", 0.9089, 0.5351, 0.4756], ["O", 0.4218, 0.545, 0.414], ["Ti", 0.0859, 0.1848, 0.31], ["Ti", 0.6364, 0.0911, 0.5689], ["Ti", 0.9666, 0.8793, 0.4809], ["O", 0.0777, 0.0651, 0.4941], ["O", 0.651, 0.5061, 0.6976], ["O", 0.407, 0.2484, 0.6986], ["Ti", 0.6036, 0.5637, 0.7697], ["Ti", 0.8647, 0.6041, 0.3023], ["Ti", 0.7599, 0.938, 0.3338], ["O", 0.2208, 0.3702, 0.6704], ["N", 0.6815, 0.9443, 0.541], ["O", 0.4343, 0.8619, 0.57], ["Ti", 0.4509, 0.8142, 0.4998], ["O", 0.4253, 0.3982, 0.4991], ["Ti", 0.3021, 0.2698, 0.6516], ["Ti", 0.5722, 0.302, 0.7287], ["O", 0.7914, 0.695, 0.7591], ["Ti", 0.2767, 0.7897, 0.305], ["O", 0.0619, 0.2554, 0.579], ["O", 0.353, 0.8914, 0.465], ["Ti", 0.571, 0.344, 0.2805], ["O", 0.873, 0.9744, 0.6994], ["O", 0.6108, 0.071, 0.4874], ["N", 0.0678, 0.2041, 0.3937], ["O", 0.9725, 0.9556, 0.7871], ["O", 0.9333, 0.9927, 0.3116], ["O", 0.4962, 0.6304, 0.7408], ["Ti", 0.9599, 0.5304, 0.3925], ["Ti", 0.7756, 0.8229, 0.8117], ["Ti", 0.7678, 0.9342, 0.6445], ["O", 0.139, 0.1924, 0.2408], ["O", 0.0405, 0.4642, 0.5402], ["Ti", 0.0489, 0.9096, 0.3342], ["Ti", 0.5149, 0.7966, 0.7477], ["Ti", 0.1608, 0.1121, 0.4192], ["O", 0.2784, 0.2095, 0.5799], ["O", 0.4714, 0.4061, 0.6171], ["O", 0.5494, 0.3851, 0.786], ["Ti", 0.0432, 0.9731, 0.7131], ["O", 0.975, 0.4047, 0.6484], ["O", 0.6757, 0.7701, 0.3616], ["Ti", 0.6474, 0.0987, 0.6865], ["Ti", 0.5314, 0.0158, 0.3156], ["O", 0.1982, 0.9781, 0.7457], ["Ti", 0.7311, 0.008, 0.4686], ["O", 0.0838, 0.453, 0.7507], ["N", 0.0256, 0.9122, 0.4084], ["O", 0.4171, 0.8441, 0.3464], ["O", 0.0836, 0.8041, 0.4854], ["N", 0.8978, 0.9478, 0.5889], ["O", 0.5457, 0.0897, 0.6283], ["O", 0.8185, 0.1918, 0.7301], ["N", 0.5291, 0.68, 0.5085], ["O", 0.175, 0.8466, 0.3489], ["Ti", 0.8742, 0.6393, 0.705], ["N", 0.0792, 0.4386, 0.3854], ["Ti", 0.0849, 0.0673, 0.5778], ["O", 0.1275, 0.6674, 0.4242], ["O", 0.8896, 0.192, 0.4714], ["Ti", 0.9267, 0.2448, 0.389], ["O", 0.6582, 0.4496, 0.5544], ["O", 0.1836, 0.3824, 0.4759], ["H", 0.1913, 0.2723, 0.2194], ["H", 0.3204, 0.217, 0.2499], ["H", 0.3829, 0.999, 0.2322], ["H", 0.8699, 0.2108, 0.2834], ["H", 0.811, 0.4464, 0.7967], ["H", 0.7999, 0.8254, 0.913], ["H", 0.9227, 0.9736, 0.8908], ["H", 0.0368, 0.9579, 0.8126]]}, "definitions": "The barrier for holes is the channel's valence edge less the insulator's, and that for electrons is the insulator's conduction edge less the channel's. By our own rule, the glass's valence edge passes over one filled level for every 20 anions, which in oxides usually puts it 0.2 to 0.7 eV under the highest, and with nitrogen can put it further. Its conduction edge passes over up to as many empty levels that are spread over fewer than ten atoms.", "run_times": ["r²SCAN and HSE06 on the channel in our DFT code, 2 runs (3 to 12 atoms): 10 to 58 s each on 16 vCPUs (AMD EPYC).", "melt, quench and vibrations of the glass with PET-MAD, 6 runs (107 atoms): 2,569 to 3,257 s each on 4 vCPUs (AMD EPYC).", "r²SCAN relaxation of the glass in our DFT code, 6 runs (107 atoms): 249 to 757 s each on 16 vCPUs (AMD EPYC).", "levels of the glass in our DFT code, once with HSE06 and twice with dielectric-dependent PBE0, 6 runs (107 atoms): 299 to 1,063 s each on 16 vCPUs (AMD EPYC, Intel Xeon).", "melt and quench of the film with PET-MAD, 16 runs (138 atoms): 1,024 to 2,272 s each on 4 vCPUs (AMD EPYC, Intel Xeon).", "relaxation of the sheet on the film with PET-MAD and D3, 16 runs (174 atoms): 271 to 830 s each on 4 vCPUs (AMD EPYC, Intel Xeon).", "r²SCAN+rVV10 relaxation of the stack in our DFT code, 16 runs (174 atoms): 95 to 164 s each on 16 vCPUs (AMD EPYC, Intel Xeon)."]}